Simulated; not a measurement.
{"material": "amorphous Lu₀.₆Ta₀.₄O₁.₉ on monolayer WSe₂", "family": "amorphous insulators on monolayer channels", "design": {"channel": "WSe2", "host": "Lu", "guest": "Ta", "share": 0.4, "nitrogen": 0}, "what": "one periodic stack of amorphous Lu₀.₆Ta₀.₄O₁.₉ and monolayer WSe₂, with two interfaces", "formula": "Lu24Ta16W12H8O80Se24", "method": "A stack is periodic, with one perfect trigonal prismatic sheet of 12 formula units between the two faces of a film of the insulator. The film was melted and quenched alone by the learned potential PET-MAD, with every mass set to 25 u, and four hydrogens on each face, which extra anions balance (two H₂O in an oxide). Restraints kept it within 21 Å, the anions apart, and each hydrogen on an anion near its face. That potential, with D3's dispersion, laid the sheet on the film and set the stack's height. Then r²SCAN+rVV10 relaxed its atoms for up to about eight steps at Γ, and r²SCAN at one other k-point lined up the sheet and the film's middle by the potentials at their atoms. The insulator's edges are medians over 6 cells of the glass alone, which PET-MAD quenched and r²SCAN relaxed. They are from PBE0 with 1/ε∞ of exact exchange, in one snapshot of PET-MAD's zero-point and 300 K vibrations. The sheet is cut from the 2H crystal, as r²SCAN+rVV10 relaxes that. Its edges are the free sheet's in HSE06, each moved as spin–orbit coupling moves r²SCAN's. The code is our DFT code, but for the crystal, the spin–orbit shifts and the glass's ε∞, which are VASP's.", "check_against_measurements": {"summary": "This method failed its check, against 20 barriers for holes by photoemission on MoS₂ and WS₂ of one or more layers. A change of insulator was 1.31 eV off (root mean square), where 0.5 was allowed and predicting no change gives 1.28. The values were 1.0 eV off, and the worst, one each of TiO₂ and ZnO, 2.5 eV. Three changes of channel on silica were 0.95 eV off, against 0.57. Six conduction edges by internal photoemission were from 0.4 eV too low to 1.4 eV too high. These figures are from before hydrogen was tethered to the anions in the melt. The channel's gap, which the barrier for electrons subtracts, is unchecked, as are the density, the permittivity and the bonds.", "properties": {}}, "caveats": ["The barriers rest on the dipoles of the film's faces, which the potential and the assumed amount of hydrogen set, and the standard errors leave that out. The potential feels no long-range field, and nothing keeps a film unpolarised. So a stack's barriers are for the film's middle, between faces whose own can differ by 2 eV. An insulator that is grown on a sheet may meet it quite differently, and its screening of the sheet's gap isn't included.", "A stack has a gap if r²SCAN gives it over 0.3 eV at its one k-point. The others are averaged in, and the mean is unsound if they are the majority.", "By our own rule, a cell is partly crystallised if its cations' strongest Bragg peak is over half a perfect crystal's. Glassy ones have 0.15 to 0.4 of it, and some lie between.", "The hybrid's gaps of these glasses can miss those of real films by about 2 eV either way. Silica's is 9.9 eV against a measured 8.9 (Afanas'ev and Stesmans, 2000).", "The quick quench leaves defects in some films, such as molecules of water, or silicon with under four anions."], "this_stack": {"electron_barrier_ev": 1.189, "hole_barrier_ev": 2.992, "r2scan_gap_at_one_k_point_ev": 2.291}, "mean_of_all_stacks": {"electron_barrier_ev": 1.62, "hole_barrier_ev": 2.561, "percent_with_a_gap": 100.0}, "partly_crystallised": false, "strongest_bragg_peak_of_the_cations": 0.307, "closest_pair_across_without_hydrogen": {"atoms": "Se–O", "angstrom": 3.0}, "hydrogens_on_no_anion": 0, "oxygens_with_two_or_more_hydrogens": 1, "quench_ps": 15.0, "structure_from_learned_potential": {"lattice_angstrom": [[11.424, 0.0, 0.0], [-5.712, 9.894, 0.0], [0.0, 0.0, 25.889]], "sites_fractional": [["W", 0.1515, 0.6578, 0.0607], ["Se", 0.8184, 0.3256, 0.997], ["Se", 0.8186, 0.3247, 0.1255], ["W", 0.3173, 0.9907, 0.0608], ["Se", 0.9841, 0.6575, 0.9967], ["Se", 0.9859, 0.6597, 0.125], ["W", 0.1515, 0.1588, 0.0603], ["Se", 0.8174, 0.8238, 0.9963], ["Se", 0.8186, 0.8255, 0.1251], ["W", 0.3182, 0.4916, 0.0607], ["Se", 0.9849, 0.1585, 0.9963], ["Se", 0.9849, 0.1581, 0.1248], ["W", 0.4853, 0.8245, 0.0606], ["Se", 0.1518, 0.4913, 0.9963], ["Se", 0.1516, 0.4916, 0.125], ["W", 0.4841, 0.3252, 0.0617], ["Se", 0.1515, 0.9913, 0.9961], ["Se", 0.151, 0.9925, 0.1242], ["W", 0.6511, 0.6583, 0.0612], ["Se", 0.3192, 0.3255, 0.9965], ["Se", 0.3167, 0.3247, 0.1252], ["W", 0.818, 0.9912, 0.0605], ["Se", 0.485, 0.6576, 0.9963], ["Se", 0.4844, 0.6582, 0.1253], ["W", 0.6525, 0.1581, 0.0613], ["Se", 0.3181, 0.8245, 0.9965], ["Se", 0.3187, 0.8247, 0.1246], ["W", 0.8182, 0.4917, 0.0615], ["Se", 0.4846, 0.1584, 0.9979], ["Se", 0.4843, 0.1572, 0.1253], ["W", 0.9845, 0.8252, 0.0605], ["Se", 0.6507, 0.4907, 0.9981], ["Se", 0.6513, 0.492, 0.1257], ["W", 0.9852, 0.3251, 0.0608], ["Se", 0.6517, 0.9919, 0.9964], ["Se", 0.6517, 0.9909, 0.1251], ["O", 0.1072, 0.4958, 0.7692], ["Ta", 0.1372, 0.8973, 0.7415], ["O", 0.3257, 0.9889, 0.5762], ["Ta", 0.4784, 0.7566, 0.5273], ["Lu", 0.3952, 0.1127, 0.3867], ["O", 0.2052, 0.4355, 0.3714], ["Lu", 0.0485, 0.9819, 0.4319], ["O", 0.6686, 0.9124, 0.3301], ["O", 0.217, 0.9524, 0.4739], ["O", 0.5672, 0.7803, 0.5927], ["Lu", 0.016, 0.4159, 0.3351], ["Lu", 0.9435, 0.0401, 0.7797], ["O", 0.5716, 0.4336, 0.7069], ["O", 0.8418, 0.9137, 0.4132], ["Lu", 0.3819, 0.9724, 0.6518], ["O", 0.8856, 0.2065, 0.5146], ["O", 0.7718, 0.8159, 0.777], ["Ta", 0.9595, 0.0051, 0.6422], ["O", 0.2681, 0.4883, 0.6474], ["O", 0.5991, 0.2332, 0.5531], ["O", 0.6984, 0.527, 0.8848], ["O", 0.6201, 0.7295, 0.8561], ["O", 0.7766, 0.8757, 0.6654], ["O", 0.0765, 0.961, 0.7965], ["O", 0.0004, 0.0252, 0.507], ["Lu", 0.4462, 0.0223, 0.5117], ["O", 0.5348, 0.1867, 0.4548], ["O", 0.0682, 0.1359, 0.3839], ["Lu", 0.0218, 0.3924, 0.4736], ["O", 0.3167, 0.2864, 0.7163], ["Ta", 0.4101, 0.4592, 0.6802], ["O", 0.7549, 0.6021, 0.3561], ["Ta", 0.4597, 0.2405, 0.7347], ["Ta", 0.6337, 0.8649, 0.8032], ["O", 0.1808, 0.779, 0.7671], ["O", 0.1647, 0.3309, 0.4819], ["O", 0.8029, 0.5806, 0.6491], ["Lu", 0.1297, 0.9492, 0.5536], ["O", 0.1664, 0.9375, 0.3701], ["O", 0.764, 0.0261, 0.8295], ["Ta", 0.9793, 0.334, 0.7935], ["O", 0.4056, 0.5786, 0.5131], ["O", 0.9249, 0.8056, 0.8696], ["O", 0.7032, 0.053, 0.4173], ["O", 0.4499, 0.8048, 0.8072], ["O", 0.8897, 0.2087, 0.7409], ["O", 0.0386, 0.2606, 0.3036], ["O", 0.3668, 0.0652, 0.3036], ["Lu", 0.5351, 0.8467, 0.3987], ["Lu", 0.3002, 0.6766, 0.7549], ["Ta", 0.5846, 0.8363, 0.6635], ["O", 0.0818, 0.4289, 0.563], ["O", 0.5096, 0.1872, 0.6676], ["Ta", 0.1885, 0.5649, 0.6079], ["Ta", 0.2016, 0.2868, 0.3382], ["Lu", 0.7442, 0.1646, 0.5799], ["O", 0.3393, 0.2767, 0.3935], ["O", 0.387, 0.8138, 0.4768], ["O", 0.9839, 0.8009, 0.291], ["O", 0.3973, 0.787, 0.682], ["Lu", 0.7351, 0.6592, 0.7152], ["Ta", 0.9208, 0.6385, 0.3277], ["O", 0.5788, 0.2791, 0.3577], ["O", 0.3238, 0.0463, 0.7323], ["O", 0.3445, 0.4798, 0.8684], ["Lu", 0.3638, 0.43, 0.455], ["Lu", 0.2102, 0.7911, 0.428], ["O", 0.0362, 0.0488, 0.7069], ["O", 0.3621, 0.523, 0.7499], ["O", 0.4628, 0.4181, 0.6191], ["O", 0.9555, 0.7641, 0.7115], ["O", 0.9044, 0.7258, 0.4622], ["O", 0.6172, 0.1921, 0.8827], ["O", 0.7268, 0.5042, 0.5418], ["O", 0.9572, 0.8502, 0.6087], ["O", 0.7739, 0.3002, 0.6409], ["O", 0.8577, 0.3591, 0.8319], ["O", 0.1276, 0.1044, 0.6004], ["Ta", 0.5872, 0.3516, 0.4988], ["O", 0.4155, 0.3135, 0.5111], ["Lu", 0.6747, 0.3727, 0.8288], ["O", 0.7923, 0.2315, 0.3266], ["O", 0.2079, 0.8978, 0.2329], ["O", 0.5525, 0.6554, 0.6859], ["Lu", 0.3022, 0.368, 0.8042], ["Ta", 0.9045, 0.5936, 0.5027], ["O", 0.643, 0.9378, 0.7325], ["Lu", 0.5279, 0.4354, 0.3544], ["Lu", 0.0729, 0.2194, 0.5497], ["O", 0.1487, 0.1075, 0.287], ["O", 0.366, 0.3773, 0.3016], ["Ta", 0.7519, 0.6781, 0.8455], ["Lu", 0.7888, 0.0034, 0.4829], ["O", 0.1652, 0.8693, 0.6626], ["Ta", 0.166, 0.9623, 0.2957], ["O", 0.0069, 0.6916, 0.5634], ["O", 0.5964, 0.4734, 0.4434], ["O", 0.5126, 0.6236, 0.3923], ["O", 0.7442, 0.5705, 0.7878], ["Lu", 0.7197, 0.2519, 0.405], ["Ta", 0.9865, 0.7085, 0.6414], ["Lu", 0.8664, 0.0903, 0.3576], ["O", 0.6244, 0.2449, 0.7594], ["O", 0.808, 0.4124, 0.4684], ["O", 0.3962, 0.9166, 0.388], ["Lu", 0.6369, 0.3798, 0.6247], ["O", 0.9323, 0.3065, 0.4026], ["O", 0.0755, 0.2444, 0.8156], ["O", 0.4542, 0.3007, 0.8043], ["O", 0.9027, 0.5002, 0.2884], ["O", 0.0752, 0.601, 0.6498], ["O", 0.0674, 0.6041, 0.4767], ["O", 0.3118, 0.7178, 0.5731], ["O", 0.6102, 0.9866, 0.5298], ["Lu", 0.703, 0.1649, 0.7034], ["O", 0.0538, 0.6393, 0.37], ["Lu", 0.7052, 0.6948, 0.4261], ["O", 0.9034, 0.1184, 0.6108], ["O", 0.6237, 0.7968, 0.4759], ["O", 0.6044, 0.0122, 0.6403], ["H", 0.4259, 0.1236, 0.2772], ["H", 0.1381, 0.826, 0.2128], ["H", 0.652, 0.8542, 0.3009], ["H", 0.7369, 0.2241, 0.2976], ["H", 0.9994, 0.8676, 0.8461], ["H", 0.4194, 0.5675, 0.8764], ["H", 0.5715, 0.1686, 0.9159], ["H", 0.6853, 0.1655, 0.8825]]}, "structure_after_r2scan": {"lattice_angstrom": [[11.424, 0.0, 0.0], [-5.712, 9.894, 0.0], [0.0, 0.0, 25.889]], "sites_fractional": [["W", 0.0812, 0.605, 0.0544], ["Se", 0.7492, 0.2733, 0.9902], ["Se", 0.7485, 0.2725, 0.1191], ["W", 0.2479, 0.9382, 0.0546], ["Se", 0.9147, 0.6047, 0.9898], ["Se", 0.9146, 0.6055, 0.1189], ["W", 0.0817, 0.1058, 0.0544], ["Se", 0.7474, 0.771, 0.9896], ["Se", 0.7483, 0.7721, 0.1186], ["W", 0.2481, 0.4387, 0.0545], ["Se", 0.9153, 0.1059, 0.9897], ["Se", 0.9145, 0.105, 0.1189], ["W", 0.4148, 0.7722, 0.0546], ["Se", 0.0818, 0.4386, 0.9897], ["Se", 0.0816, 0.4388, 0.1191], ["W", 0.4138, 0.2718, 0.055], ["Se", 0.0819, 0.9391, 0.9898], ["Se", 0.0803, 0.938, 0.1186], ["W", 0.5808, 0.6049, 0.0545], ["Se", 0.2483, 0.2724, 0.9898], ["Se", 0.2474, 0.272, 0.1194], ["W", 0.7483, 0.9387, 0.0541], ["Se", 0.4144, 0.6056, 0.9901], ["Se", 0.4147, 0.6055, 0.1191], ["W", 0.582, 0.1058, 0.0546], ["Se", 0.248, 0.7719, 0.9899], ["Se", 0.2476, 0.7713, 0.119], ["W", 0.7475, 0.4388, 0.0546], ["Se", 0.4146, 0.1055, 0.9903], ["Se", 0.4149, 0.1051, 0.1192], ["W", 0.9146, 0.7716, 0.0539], ["Se", 0.5791, 0.4369, 0.9905], ["Se", 0.581, 0.4387, 0.1194], ["W", 0.9152, 0.2723, 0.0545], ["Se", 0.5812, 0.9387, 0.9898], ["Se", 0.5821, 0.9391, 0.1188], ["O", 0.1259, 0.5062, 0.7733], ["Ta", 0.1597, 0.9106, 0.7445], ["O", 0.347, 0.005, 0.5778], ["Ta", 0.4998, 0.7732, 0.5301], ["Lu", 0.4152, 0.1334, 0.3887], ["O", 0.2212, 0.4557, 0.3677], ["Lu", 0.07, 0.0003, 0.4329], ["O", 0.6883, 0.9266, 0.334], ["O", 0.2378, 0.9708, 0.4758], ["O", 0.5901, 0.7977, 0.5953], ["Lu", 0.0313, 0.4288, 0.3333], ["Lu", 0.9611, 0.0516, 0.7829], ["O", 0.592, 0.4491, 0.7099], ["O", 0.8639, 0.9321, 0.4149], ["Lu", 0.4037, 0.9881, 0.6533], ["O", 0.9063, 0.2239, 0.5163], ["O", 0.7908, 0.8284, 0.78], ["Ta", 0.9805, 0.0237, 0.6447], ["O", 0.2882, 0.5046, 0.6516], ["O", 0.6191, 0.2484, 0.5557], ["O", 0.7206, 0.5377, 0.8889], ["O", 0.6351, 0.7369, 0.858], ["O", 0.7983, 0.8917, 0.6678], ["O", 0.097, 0.976, 0.7983], ["O", 0.0235, 0.0452, 0.5083], ["Lu", 0.4654, 0.0375, 0.5125], ["O", 0.5561, 0.2034, 0.4566], ["O", 0.089, 0.1571, 0.3868], ["Lu", 0.0404, 0.4094, 0.4745], ["O", 0.338, 0.3009, 0.7188], ["Ta", 0.4309, 0.475, 0.683], ["O", 0.7754, 0.6248, 0.3566], ["Ta", 0.4809, 0.2555, 0.737], ["Ta", 0.6504, 0.874, 0.806], ["O", 0.2013, 0.7916, 0.7708], ["O", 0.1871, 0.3521, 0.4832], ["O", 0.8237, 0.5973, 0.6515], ["Lu", 0.1512, 0.9678, 0.5557], ["O", 0.1878, 0.9564, 0.3712], ["O", 0.7753, 0.036, 0.8334], ["Ta", 0.9979, 0.3459, 0.7989], ["O", 0.4327, 0.5957, 0.5166], ["O", 0.9412, 0.8202, 0.8724], ["O", 0.7242, 0.0711, 0.4202], ["O", 0.4671, 0.8152, 0.8085], ["O", 0.909, 0.2232, 0.7455], ["O", 0.0515, 0.2693, 0.305], ["O", 0.3893, 0.0826, 0.3063], ["Lu", 0.5552, 0.8673, 0.4024], ["Lu", 0.3179, 0.6861, 0.7564], ["Ta", 0.6069, 0.8518, 0.6663], ["O", 0.1036, 0.4458, 0.5654], ["O", 0.5289, 0.2022, 0.6698], ["Ta", 0.2097, 0.5807, 0.6108], ["Ta", 0.2205, 0.3039, 0.3391], ["Lu", 0.7628, 0.1791, 0.5821], ["O", 0.3585, 0.2973, 0.3947], ["O", 0.4053, 0.8271, 0.4791], ["O", 0.0125, 0.8169, 0.2893], ["O", 0.418, 0.8014, 0.6843], ["Lu", 0.7559, 0.6717, 0.7188], ["Ta", 0.9412, 0.657, 0.3281], ["O", 0.5985, 0.2988, 0.3598], ["O", 0.3462, 0.0605, 0.7357], ["O", 0.3664, 0.4874, 0.8711], ["Lu", 0.3884, 0.448, 0.4578], ["Lu", 0.2287, 0.8088, 0.4298], ["O", 0.054, 0.0702, 0.7098], ["O", 0.3849, 0.5362, 0.7539], ["O", 0.4833, 0.4338, 0.6219], ["O", 0.9772, 0.7794, 0.7144], ["O", 0.923, 0.7422, 0.4644], ["O", 0.616, 0.1714, 0.8719], ["O", 0.7489, 0.5186, 0.5452], ["O", 0.9794, 0.8692, 0.6114], ["O", 0.7939, 0.3149, 0.6437], ["O", 0.8755, 0.3697, 0.8373], ["O", 0.1487, 0.1229, 0.6028], ["Ta", 0.6105, 0.3685, 0.5009], ["O", 0.4374, 0.3292, 0.5125], ["Lu", 0.6915, 0.3799, 0.8336], ["O", 0.8063, 0.2434, 0.3277], ["O", 0.2452, 0.9402, 0.2311], ["O", 0.5738, 0.671, 0.6888], ["Lu", 0.3193, 0.3753, 0.8067], ["Ta", 0.9252, 0.6108, 0.5051], ["O", 0.6651, 0.9523, 0.7353], ["Lu", 0.5484, 0.4556, 0.3548], ["Lu", 0.0941, 0.2376, 0.5515], ["O", 0.168, 0.1253, 0.2897], ["O", 0.385, 0.3928, 0.3023], ["Ta", 0.7693, 0.6873, 0.8492], ["Lu", 0.8112, 0.0203, 0.4848], ["O", 0.1871, 0.8856, 0.6657], ["Ta", 0.1891, 0.982, 0.2958], ["O", 0.0279, 0.7113, 0.5656], ["O", 0.6225, 0.4914, 0.4461], ["O", 0.5279, 0.6303, 0.3963], ["O", 0.7614, 0.5805, 0.7915], ["Lu", 0.7396, 0.2695, 0.4063], ["Ta", 0.0076, 0.7259, 0.6437], ["Lu", 0.8863, 0.1077, 0.3592], ["O", 0.6498, 0.266, 0.7607], ["O", 0.828, 0.4286, 0.4708], ["O", 0.4187, 0.9394, 0.3925], ["Lu", 0.6583, 0.3958, 0.6269], ["O", 0.9519, 0.3249, 0.4028], ["O", 0.0925, 0.2536, 0.8198], ["O", 0.4734, 0.3107, 0.8075], ["O", 0.9223, 0.5169, 0.2898], ["O", 0.0952, 0.6176, 0.6516], ["O", 0.0875, 0.6217, 0.4787], ["O", 0.3342, 0.7333, 0.5759], ["O", 0.6292, 0.0015, 0.532], ["Lu", 0.7253, 0.1804, 0.7066], ["O", 0.0715, 0.6601, 0.3723], ["Lu", 0.7265, 0.7118, 0.427], ["O", 0.9223, 0.1342, 0.6123], ["O", 0.6442, 0.815, 0.4769], ["O", 0.626, 0.028, 0.6432], ["H", 0.4478, 0.1339, 0.2782], ["H", 0.1802, 0.8813, 0.2059], ["H", 0.6681, 0.8742, 0.3029], ["H", 0.7474, 0.2313, 0.2992], ["H", 0.0179, 0.879, 0.8494], ["H", 0.4389, 0.5769, 0.8788], ["H", 0.5503, 0.1176, 0.8979], ["H", 0.6781, 0.1366, 0.868]]}, "definitions": "The barrier for holes is the channel's valence edge less the insulator's, and that for electrons is the insulator's conduction edge less the channel's. By our own rule, the glass's valence edge passes over one filled level for every 20 anions, which in oxides usually puts it 0.2 to 0.7 eV under the highest, and with nitrogen can put it further. Its conduction edge passes over up to as many empty levels that are spread over fewer than ten atoms.", "run_times": ["r²SCAN and HSE06 on the channel in our DFT code, 2 runs (3 to 12 atoms): 24 to 45 s each on 16 vCPUs (AMD EPYC, Intel Xeon).", "melt, quench and vibrations of the glass with PET-MAD, 6 runs (99 atoms): 1,550 to 3,095 s each on 4 vCPUs (AMD EPYC).", "r²SCAN relaxation of the glass in our DFT code, 6 runs (99 atoms): 196 to 558 s each on 16 vCPUs (AMD EPYC, Intel Xeon).", "levels of the glass in our DFT code, once with HSE06 and twice with dielectric-dependent PBE0, 6 runs (99 atoms): 344 to 641 s each on 16 vCPUs (AMD EPYC).", "melt and quench of the film with PET-MAD, 16 runs (128 atoms): 2,063 to 2,522 s each on 4 vCPUs (AMD EPYC).", "relaxation of the sheet on the film with PET-MAD and D3, 16 runs (164 atoms): 469 to 928 s each on 4 vCPUs (AMD EPYC).", "r²SCAN+rVV10 relaxation of the stack in our DFT code, 16 runs (164 atoms): 103 to 261 s each on 16 vCPUs (AMD EPYC)."]}